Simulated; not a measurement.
{"formula": "Y6GeSe2S3", "space_group": "C2/m", "property": "plasma frequency and Fermi velocity", "method": {"name": "r²SCAN", "program": "The DFT code and BoltzTraP2 26.3.1", "known_error": "In our tests on 28 metals, its plasma frequencies missed the measured ones by 13% in the median and were mostly too high, most of all in the magnets Fe and FeSn, at 1.7 and 2.6 times the measured."}, "notes": ["BoltzTraP2 interpolated the bands from 1672 irreducible k-points. The sums over the Fermi surface are at 300 K, without spin–orbit coupling. The plasma frequency is Drude's, unscreened. All electrons are taken to have one mean free path λ, which isn't calculated. Correlations that make electrons heavier are left out."], "structure": {"cell": {"a": 6.962, "b": 12.047, "c": 6.928, "beta": 109.51}, "sites": [["Y", "4i", 0.2357, 0, 0.7396], ["Y", "8j", 0.2479, 0.1615, 0.2601], ["Ge", "2a", 0, 0, 0], ["Se", "4g", 0, 0.3336, 0], ["S", "2d", 0, 0.5, 0.5], ["S", "4h", 0, 0.1698, 0.5]], "relaxed_in": "r²SCAN", "starting_structure": "a calculated one from the Alexandria database"}, "values": {"plasma_frequency_eV": 4.16, "rms_fermi_velocity_1e5_m_per_s": 6.43, "resistivity_times_mean_free_path_1e-16_ohm_m2": 19.2, "lowest_plasma_frequency_eV": 4.05, "highest_plasma_frequency_eV": 4.27, "resistivity_times_mean_free_path_along_best_axis_1e-16_ohm_m2": 18.6, "resistivity_times_mean_free_path_along_worst_axis_1e-16_ohm_m2": 20.5}, "ground_state": {"method": "r²SCAN", "program": "dft", "energy_above_hull_meV_per_atom": 8, "magnetic_order": "none"}, "notes_on_the_results": {"notes": ["The plasma frequency is 4.27 eV along [101], 4.16 along b and 4.05 along [10−1], with a root mean square of 4.16. On their own k-mesh, these sums have 0.37 states per eV and atom at the Fermi level.", "The resistivity times λ is 18.6 × 10⁻¹⁶ Ω m² along [101], 18.7 along b and 20.5 along [10−1], with a harmonic mean of 19.2."]}, "run_times": {"this_property": ["r²SCAN single point with band energies, 7 runs (12 atoms, 192 k-points): from 13 s (bands at 94 k-points) to 62 s (bands at 1,672 k-points) on 16 vCPUs (AMD EPYC), summing to 3.5 min.", "BoltzTraP2, band interpolation and Boltzmann transport, 4 runs (12 atoms, 6 bands): from 8 s (595 irreducible k-points) to 25 s (1,672 irreducible k-points) on 4 vCPUs (AMD EPYC), summing to 51 s.", "Together these used 59 vCPU-minutes."]}}